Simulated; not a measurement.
{"film": "hydrogenated amorphous silicon carbide (SiC:H) with 42% H", "gas": "He", "method": "Plane-wave PAW DFT in VASP 6.6.1, at Γ, in fixed periodic cells with one neutral molecule or atom of the gas. The learned potential PET-MAD-S 1.6, with D3, proposed the sites and paths, and chose the optimiser's steps. Any structure here was then relaxed on r²SCAN+rVV10's own forces, with a cutoff of 400 eV and VASP's standard PAW datasets for most non-metals. Those settings also gave the vibrations, and leave multiple bonds such as N₂'s about 1% too long. Energies are single points at those structures, with more accurate datasets and a cutoff of 600 eV, in r²SCAN+rVV10, rev-vdW-DF2, PBE0-D3(BJ) and r²SCAN. The last lacks long-range dispersion, and any of them may prefer another site or path than the first's. Spin is assumed to be absent. Energies have no zero-point or thermal term, unless they say so.", "cells": "The film is modelled by 5 periodic cells, with no surface, which were chosen from 12 for a low energy and a wide gap. Each was built from chosen groups, with no dangling bond, by Wooten, Winer and Weaire's bond switching on our own rough springs, at a chosen 1.95 g/cm³, so its chemistry is assumed, and a deposited film has more defects. The learned potential PET-MAD-S 1.6 then relaxed each, with or without a brief anneal, and kept whichever of 70 or more local disturbances lowered it, and r²SCAN+rVV10 relaxed it to zero stress. This case tried 5 of them, with their atoms relaxed again in VASP.", "check_against_measurements": "This case has no verdict of its own. r²SCAN+rVV10's medians, with zero-point energy, were compared with measurements by marks that were set beforehand. Plain, melt-quenched amorphous SiO₂ passes, against silica glass. For He, Ne, H₂, O₂, Ar and N₂ the barriers to diffusion are off by 0.11 eV (14%) on average, and the permeabilities, at 200 to 1,000 °C, by a factor of 5. With Kr too, the permeabilities' activation energies are off by 0.16 eV (19%). Ar's barriers are too high, and O₂'s and N₂'s too low. SiO₂ of ordinary density that was built by bond switching is too open: its permeabilities are about 30 times too high, and their activation energies just miss their mark of 25%. A looser set of four barriers to diffusion, whose real films may differ from these cells, is off by 44%, and misses its mark of 35%. He's in amorphous ZrSiO₄ is within 1%, and water's is too low by under 10% in SiO₂ and by about a quarter in porous SiCOH, but H₂'s in hydrogenated carbon is six times too high. Against membranes that probably have pores or defects, with no mark, the activation energies of He and H₂ in SiC:H are six to eight times too high, and in the most methylated SiCOH, He's is about 20% too high and CO₂'s a third of the measured one. So a deposited film may pass a gas far more easily than these cells do.", "known_errors": "These are of the barrier to permeation in r²SCAN+rVV10, with percentages of the values' mean size. A case's cells scatter by 0.42 eV (37%) on average, as a standard deviation, so a median of five is itself rough. In cells of 22 films, nearly all of light elements, eight k-points or single points in a second code (our DFT code) each moved it by under 0.01 eV (under 1%) on average. Relaxing at the final settings moved it by 0.02 eV (1%), mostly through one cell that fell by a fifth. In the learned potential, eight copies of the cell with one molecule lowered it by 0.04 eV (3%) on average, and by up to 0.12 eV, in the 20 that converged. A harder search from another seed gave the same value, to 0.03 eV, in 24 of 28 cells, a lower one in two, a higher one in one, and no path in one. ", "film_alone": {"atoms_in_a_cell": {"Si": 40, "C": 44, "H": 60}, "density_g_per_cm3": 1.96, "median_gap_at_Γ_eV": {"r²SCAN+rVV10": 3.07, "rev-vdW-DF2": 2.79, "PBE0-D3(BJ)": 4.47, "r²SCAN": 3.1}}, "definitions": "A cell's path is the lowest that was found on which the gas can go on without end, in any one direction, through the periodic film. A window is a narrow place between two voids, and a top is a maximum of the energy along a path. The barrier to permeation is the highest top's energy minus the free gas's, and is negative where the whole path lies below that. The barrier to diffusion is that top's energy minus the cell's lowest site's, for a gas that has come to equilibrium among the sites. The gas has to stay whole, with no new covalent bond, though it may bind to a metal's ion, and H₂O, NH₃, HF and H₂ to any cation. Nothing here includes pinholes, cracks, grain boundaries, pores wider than a cell or transport after a reaction, any of which can carry far more in a real film. The potential searched the windows, dropping any hop in which the gas reacts, and it alone shows that a path joins up. DFT converged those of its tops that could be the highest, and their rivals, and then relaxed to both sides of the highest. A ring is a loop of the film's bonds at that top. The gas is followed in straight lines from the top to the minima on both sides, and may cross the smallest ring well before or after the top, which counts only if that ring is still whole. A larger ring is also named if one was found around the gas at the top. A top's lowest vibration is taken for the one along the path, and is left out. The gas's vibrations are harmonic, with the film held. One whose force constant is negative or under 0.05 eV/Å² is listed as soft, and is raised to that wherever it's used. The film's strain energy is that of its atoms as they stand, with the gas taken away, minus the relaxed film's. Two of the film's atoms count as bonded up to 0.33 Å beyond their covalent radii's sum, but not a metal to a metal, Si or Ge, nor two cations that only share an edge. A bond is listed as broken or made only if their distance also changes by more than 0.5 Å.", "cells_with_a_value": 5, "median_barrier_to_permeation_eV": {"r²SCAN+rVV10": 0.58, "rev-vdW-DF2": 0.61, "PBE0-D3(BJ)": 0.51, "r²SCAN": 0.62}, "methods_with_dispersion_agree_on_that": {"on_the_sign": true, "spread_eV": 0.1, "as_a_percent_of_r²SCAN+rVV10's": 17}, "median_barrier_to_diffusion_eV": {"r²SCAN+rVV10": 0.6, "rev-vdW-DF2": 0.64, "PBE0-D3(BJ)": 0.54, "r²SCAN": 0.59}, "r²SCAN+rVV10's_medians_with_the_gas's_zero-point_energy_eV": {"permeation": 0.63, "diffusion": 0.62}, "rough_permeability": {"about": "By transition-state theory at each cell's highest top alone: (kT/h) × (q_top/q_gas) × exp(−E/kT) × L²/(3V) ÷ RT. E is the barrier to permeation with no zero-point energy, L the path's repeat and V the cell's volume. q_top is the partition function of the gas's vibrations there, less the lowest, and q_gas the free ideal gas's in a unit volume, both from the bottoms of their wells. Every method takes r²SCAN+rVV10's vibrations. For a dilute gas, the flux through a film is this times the difference in pressure, divided by the thickness. It leaves out other paths and tops, tunnelling, the film's own motion and any change in the film on heating. It's therefore uncertain by a power of ten at best, and by many where the barrier is high, the film is cold or the cells differ.", "median_log10_of_mol_per_m_s_Pa": {"25 °C": {"r²SCAN+rVV10": -23.6, "rev-vdW-DF2": -24.2, "PBE0-D3(BJ)": -22.4, "r²SCAN": -24.2}, "200 °C": {"r²SCAN+rVV10": -19.8, "rev-vdW-DF2": -20.1, "PBE0-D3(BJ)": -19.0, "r²SCAN": -20.2}, "400 °C": {"r²SCAN+rVV10": -17.8, "rev-vdW-DF2": -18.1, "PBE0-D3(BJ)": -17.3, "r²SCAN": -18.1}}, "r²SCAN+rVV10's_in_each_cell": {"25 °C": [-24.0, -24.5, -18.3, -23.6, -19.2], "200 °C": [-20.1, -20.4, -16.4, -19.8, -17.0], "400 °C": [-18.0, -18.3, -15.4, -17.8, -15.8]}}, "by_cell": {"cell 1": {"search": "The potential tried 73 windows and relaxed 30 hops among 22 sites, in 11,638 force calls. The path repeats after 10.9 Å. DFT was run at 3 of its 5 tops, and at 1 of rival paths.", "highest_top": {"energy_above_the_free_gas_eV": {"r²SCAN+rVV10": 0.61, "rev-vdW-DF2": 0.63, "PBE0-D3(BJ)": 0.55, "r²SCAN": 0.64}, "r²SCAN+rVV10": {"it_is": "a converged saddle", "zero-point_energy_above_the_free_gas's_eV": 0.05, "gas's_wavenumbers_per_cm": [410, 440], "nearest_contacts_Å": "He···H 1.78, He···H 1.87, He···H 1.91, He···H 2.40, He···H 2.41, He···C 2.54", "gas's_Bader_charge": -0.03, "from_its_centre_to_the_untouched_film's_nearest_atom_Å": 1.23, "film's_largest_move_Å": "H 0.69", "film's_strain_energy_eV": 0.28, "film's_bonds_changed": "none", "film's_atoms_within_4_Å_of_that_centre": "H 0.40 -1.25 1.21; H 1.51 1.00 -0.46; H -1.88 0.01 -0.33; H -1.43 -0.85 1.73; H 1.54 -1.49 -1.09; C -2.15 0.56 -1.23; C 1.42 1.95 -1.00; H -1.10 2.07 1.23; C 1.10 -1.55 1.98; Si -1.18 -0.15 -2.78; H 2.09 -1.60 1.51; H -1.19 -1.60 -2.45; H 0.83 0.99 2.91; C -1.16 2.97 0.59; Si -2.06 2.46 -1.02; C 1.78 -2.06 -1.99; Si 0.64 1.90 -2.72; Si 0.60 3.32 0.00; C -2.17 -0.65 2.51; H -2.09 0.41 2.75; H -3.18 0.23 -1.42; H 2.45 2.29 -1.16; Si 1.18 -0.37 3.41; C 0.49 0.26 -3.60; H 0.98 -2.81 -2.14; C -1.10 2.71 -2.64"}}, "barrier_to_diffusion_eV": {"r²SCAN+rVV10": 0.62, "rev-vdW-DF2": 0.65, "PBE0-D3(BJ)": 0.57, "r²SCAN": 0.61}, "the_step_across_that_top_in_r²SCAN+rVV10": {"gas's_move_Å": 3.6, "film's_largest_move_Å": 0.2, "smallest_ring_found_that_the_gas_passes_through": "Si₁₂C₁₂", "larger_ring_found_around_the_gas_at_the_top": "Si₁₃C₁₃", "top_above_the_minima_on_its_two_sides,_at_the_relaxations'_settings_eV": [0.62, 0.15]}}, "cell 2": {"search": "The potential tried 72 windows and relaxed 20 hops among 22 sites, in 9,387 force calls. The path repeats after 10.9 Å. DFT was run at 1 of its 3 tops, and at 0 of rival paths.", "highest_top": {"energy_above_the_free_gas_eV": {"r²SCAN+rVV10": 0.63, "rev-vdW-DF2": 0.67, "PBE0-D3(BJ)": 0.56, "r²SCAN": 0.67}, "r²SCAN+rVV10": {"it_is": "a converged saddle", "zero-point_energy_above_the_free_gas's_eV": 0.06, "gas's_wavenumbers_per_cm": [350, 580], "nearest_contacts_Å": "He···H 1.82, He···H 1.97, He···H 2.12, He···H 2.13, He···C 2.34, He···Si 2.65", "gas's_Bader_charge": -0.04, "from_its_centre_to_the_untouched_film's_nearest_atom_Å": 1.6, "film's_largest_move_Å": "H 0.25", "film's_strain_energy_eV": 0.12, "film's_bonds_changed": "none", "film's_atoms_within_4_Å_of_that_centre": "H 1.74 0.14 -0.51; H 0.53 0.92 1.66; H -1.41 -0.57 -1.48; H 0.33 -0.74 -1.98; C -2.14 -0.70 -0.67; Si -1.62 -2.01 0.58; H -0.05 -1.30 2.44; Si -2.69 0.97 0.08; Si -0.42 1.93 2.15; Si 2.84 0.78 0.22; H 0.38 -2.88 -0.52; C -1.09 -1.62 2.34; C -1.62 2.51 0.79; C 0.87 -0.79 -2.92; H -1.29 2.36 -1.91; H 2.47 -1.02 2.01; H 1.92 -0.60 -2.67; C -0.64 -3.27 -0.41; H 2.35 0.62 2.50; C 3.00 -0.07 1.94; Si -2.21 -0.18 2.86; H 2.00 2.69 1.58; C 2.63 2.57 0.70; Si -1.45 3.42 -0.86; C -3.42 0.49 1.65; H 2.25 3.20 -0.10; H 0.26 1.89 -3.45"}}, "barrier_to_diffusion_eV": {"r²SCAN+rVV10": 0.6, "rev-vdW-DF2": 0.64, "PBE0-D3(BJ)": 0.54, "r²SCAN": 0.59}, "the_step_across_that_top_in_r²SCAN+rVV10": {"gas's_move_Å": 4.5, "film's_largest_move_Å": 0.2, "smallest_ring_found_that_the_gas_passes_through": "Si₁₂C₁₂", "top_above_the_minima_on_its_two_sides,_at_the_relaxations'_settings_eV": [0.47, 0.6]}}, "cell 3": {"search": "The potential tried 72 windows and relaxed 10 hops among 15 sites, in 6,858 force calls. The path repeats after 11.3 Å. DFT was run at 1 of its 3 tops, and at 0 of rival paths.", "highest_top": {"energy_above_the_free_gas_eV": {"r²SCAN+rVV10": 0.28, "rev-vdW-DF2": 0.31, "PBE0-D3(BJ)": 0.24, "r²SCAN": 0.33}, "r²SCAN+rVV10": {"it_is": "a converged saddle", "zero-point_energy_above_the_free_gas's_eV": 0.04, "gas's_wavenumbers_per_cm": [290, 360], "nearest_contacts_Å": "He···H 2.04, He···H 2.06, He···H 2.06, He···H 2.07, He···H 2.51, He···C 2.61", "gas's_Bader_charge": -0.03, "from_its_centre_to_the_untouched_film's_nearest_atom_Å": 1.22, "film's_largest_move_Å": "H 0.99", "film's_strain_energy_eV": 0.09, "film's_bonds_changed": "none", "film's_atoms_within_4_Å_of_that_centre": "H -1.61 -1.09 0.61; H 0.86 1.80 0.53; H 0.89 -1.86 0.06; H -1.71 0.61 -0.98; H 2.33 0.92 0.11; C 1.81 1.88 0.02; H -1.23 1.43 1.84; C -1.77 0.58 -2.07; H 1.61 2.02 -1.05; H -1.00 1.26 -2.46; C -2.01 -2.09 0.81; H 1.13 1.41 2.44; H -0.06 -1.46 -2.79; H -1.51 -2.46 1.71; H -0.64 3.33 -0.19; Si -1.51 -1.08 -2.89; Si 1.39 -3.24 -0.16; H 2.05 -2.17 -2.09; Si -0.83 2.82 2.23; H -3.66 -0.01 -0.41; H -2.74 1.00 -2.36; Si -1.79 -3.33 -0.56; C 0.94 2.38 2.91; H 3.21 0.34 2.29"}}, "barrier_to_diffusion_eV": {"r²SCAN+rVV10": 0.31, "rev-vdW-DF2": 0.35, "PBE0-D3(BJ)": 0.28, "r²SCAN": 0.31}, "the_step_across_that_top_in_r²SCAN+rVV10": {"gas's_move_Å": 7.3, "film's_largest_move_Å": 0.2, "smallest_ring_found_that_the_gas_passes_through": "Si₁₃C₁₃", "top_above_the_minima_on_its_two_sides,_at_the_relaxations'_settings_eV": [0.31, 0.29]}}, "cell 4": {"search": "The potential tried 71 windows and relaxed 11 hops among 16 sites, in 5,444 force calls. The path repeats after 11.3 Å. DFT was run at 1 of its 5 tops, and at 0 of rival paths.", "highest_top": {"energy_above_the_free_gas_eV": {"r²SCAN+rVV10": 0.58, "rev-vdW-DF2": 0.61, "PBE0-D3(BJ)": 0.51, "r²SCAN": 0.62}, "r²SCAN+rVV10": {"it_is": "a converged saddle", "zero-point_energy_above_the_free_gas's_eV": 0.05, "gas's_wavenumbers_per_cm": [320, 570], "nearest_contacts_Å": "He···H 1.94, He···H 2.05, He···H 2.12, He···H 2.18, He···C 2.37, He···H 2.46", "gas's_Bader_charge": -0.04, "from_its_centre_to_the_untouched_film's_nearest_atom_Å": 1.66, "film's_largest_move_Å": "H 0.40", "film's_strain_energy_eV": 0.12, "film's_bonds_changed": "none", "film's_atoms_within_4_Å_of_that_centre": "H 0.70 1.77 -0.36; H 1.17 -1.66 0.30; H 0.24 0.96 -1.87; H -1.56 1.07 1.09; C 0.27 1.93 -1.36; H 1.44 -1.16 -1.63; Si 0.01 -2.50 0.68; C -1.67 -1.73 1.05; H -0.77 2.25 -1.21; Si -1.84 -0.09 1.97; H -1.19 -1.32 -2.09; H 2.22 -0.16 1.79; C 1.81 -2.02 -2.21; H 2.03 0.75 -2.75; C -0.75 -0.11 3.50; H -3.52 -0.67 -0.54; H -0.58 3.35 1.31; C 2.31 -0.69 2.75; C -0.94 -2.00 -2.92; Si 0.71 -1.41 3.34; Si -3.24 -1.97 0.12; H 3.09 2.14 -0.93; C 0.23 -3.02 2.46; C -0.17 -3.91 -0.54; H 2.13 3.31 0.50; H -0.45 -1.41 -3.70; Si 0.33 -3.24 -2.29"}}, "barrier_to_diffusion_eV": {"r²SCAN+rVV10": 0.62, "rev-vdW-DF2": 0.68, "PBE0-D3(BJ)": 0.56, "r²SCAN": 0.62}, "the_step_across_that_top_in_r²SCAN+rVV10": {"gas's_move_Å": 4.7, "film's_largest_move_Å": 0.3, "smallest_ring_found_that_the_gas_passes_through": "Si₉C₉", "top_above_the_minima_on_its_two_sides,_at_the_relaxations'_settings_eV": [0.62, 0.45]}}, "cell 5": {"search": "The potential tried 72 windows and relaxed 22 hops among 20 sites, in 6,655 force calls. The path repeats after 11.1 Å. DFT was run at 2 of its 9 tops, and at 1 of rival paths.", "highest_top": {"energy_above_the_free_gas_eV": {"r²SCAN+rVV10": 0.33, "rev-vdW-DF2": 0.35, "PBE0-D3(BJ)": 0.26, "r²SCAN": 0.37}, "r²SCAN+rVV10": {"it_is": "a converged saddle", "zero-point_energy_above_the_free_gas's_eV": 0.04, "gas's_wavenumbers_per_cm": [250, 440], "nearest_contacts_Å": "He···H 1.92, He···H 2.07, He···H 2.08, He···H 2.11, He···C 2.52, He···H 2.91", "gas's_Bader_charge": -0.03, "from_its_centre_to_the_untouched_film's_nearest_atom_Å": 1.83, "film's_largest_move_Å": "H 0.20", "film's_strain_energy_eV": 0.06, "film's_bonds_changed": "none", "film's_atoms_within_4_Å_of_that_centre": "H 0.97 1.41 -0.87; H -0.91 -0.54 1.79; H 0.87 -1.78 -0.66; H -2.05 -0.24 0.47; C -1.95 -0.30 1.57; H 2.70 -0.24 1.07; H 1.85 -1.89 1.24; Si 1.97 -1.71 -1.64; H -1.47 2.39 1.42; H -1.04 -3.11 -0.02; Si 2.07 2.37 -1.06; Si -2.31 1.45 2.19; H 0.75 -0.53 -3.41; H -0.86 2.42 -2.44; H -1.39 -2.55 -2.28; C 3.67 -0.01 0.63; H -0.48 3.71 0.55; Si 3.61 -0.13 -1.25; H 0.48 3.14 2.25; C 1.33 -1.45 -3.36; H -3.38 0.54 -1.90"}}, "barrier_to_diffusion_eV": {"r²SCAN+rVV10": 0.34, "rev-vdW-DF2": 0.36, "PBE0-D3(BJ)": 0.27, "r²SCAN": 0.33}, "the_step_across_that_top_in_r²SCAN+rVV10": {"gas's_move_Å": 3.9, "film's_largest_move_Å": 0.0, "smallest_ring_found_that_the_gas_passes_through": "Si₁₃C₁₂", "top_above_the_minima_on_its_two_sides,_at_the_relaxations'_settings_eV": [0.28, 0.32]}}}, "run_times": ["r²SCAN+rVV10 relaxation and vibrations of the free gas, in VASP (1 atoms): 45 s on 16 vCPUs (AMD EPYC).", "single points in r²SCAN+rVV10, then rev-vdW-DF2, then r²SCAN, then PBE0-D3(BJ), in VASP, 16 runs (1 to 145 atoms): 185 to 1,477 s each on 16 vCPUs (AMD EPYC, Intel Xeon).", "r²SCAN+rVV10 relaxation of the film alone, in VASP, 6 runs (144 atoms): 176 to 287 s each on 16 vCPUs (AMD EPYC, Intel Xeon).", "the search for sites and paths with the learned potential PET-MAD-S 1.6, 5 runs (145 atoms): 1,780 to 2,945 s each on 16 vCPUs (AMD EPYC).", "r²SCAN+rVV10 relaxation of the gas at a site, in VASP, 20 runs (145 atoms): 144 to 455 s each on 16 vCPUs (AMD EPYC, Intel Xeon).", "r²SCAN+rVV10 search for the saddle at a top, in VASP, 10 runs (145 atoms): 292 to 615 s each on 16 vCPUs (AMD EPYC, Intel Xeon).", "r²SCAN+rVV10 relaxations from both sides of the highest top, in VASP, 5 runs (145 atoms): 691 to 1,544 s each on 16 vCPUs (AMD EPYC, Intel Xeon).", "single points in r²SCAN+rVV10, in VASP, 10 runs (144 atoms): 164 to 367 s each on 16 vCPUs (AMD EPYC, Intel Xeon).", "r²SCAN+rVV10 vibrations of the gas in the held film, in VASP, 10 runs (145 atoms): 310 to 525 s each on 16 vCPUs (AMD EPYC, Intel Xeon)."]}